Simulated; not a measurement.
{"formula": "AgZn3Al", "space_group": "Cm", "property": "electric field gradients and quadrupole couplings", "method": {"name": "r²SCAN", "program": "dft", "known_error": "In our tests on 74 crystals, 83 quadrupole couplings of various elements lay typically 10% from the measured ones, and within 25% four times in five, though small ones can be far off."}, "notes": ["The gradients are for atoms at rest. Vzz is the tensor's principal value of largest size. A coupling is the size of eQVzz/h, for the isotope's tabulated quadrupole moment Q (Stone, IAEA, INDC(NDS)-0833, 2021). A site's number counts its element's sites in the structure's order."], "caution": "Some of these results are doubtful; see the notes after them.", "values": {"sites": {"Ag": {"Vzz_1e21_V_per_m2": -1.72, "asymmetry": 0.97}, "Zn1": {"Vzz_1e21_V_per_m2": 2.41, "asymmetry": 0.68, "isotope": "67Zn", "quadrupole_coupling_size_MHz": 7.12, "highest_NQR_line_MHz": 1.98}, "Zn2": {"Vzz_1e21_V_per_m2": 1.23, "asymmetry": 0.89, "isotope": "67Zn", "quadrupole_coupling_size_MHz": 3.62, "highest_NQR_line_MHz": 0.975}, "Zn3": {"Vzz_1e21_V_per_m2": -1.66, "asymmetry": 0.5, "isotope": "67Zn", "quadrupole_coupling_size_MHz": 4.9, "highest_NQR_line_MHz": 1.41}, "Al": {"Vzz_1e21_V_per_m2": -1.25, "asymmetry": 0.55, "Vzz_axis": "along its bonds to Ag and Zn", "isotope": "27Al", "quadrupole_coupling_size_MHz": 4.42, "highest_NQR_line_MHz": 1.26}}}, "structure": {"cell": {"a": 13.956, "b": 2.926, "c": 3.844, "beta": 105.03}, "sites": [["Ag", "2a", 0, 0, 0], ["Zn", "2a", 0.201, 0, 0.2031], ["Zn", "2a", 0.3971, 0, 0.3977], ["Zn", "2a", 0.6033, 0, 0.6025], ["Al", "2a", 0.7986, 0, 0.7996]], "relaxed_in": "r²SCAN", "starting_structure": "a calculated one from the Alexandria database"}, "ground_state": {"method": "r²SCAN", "program": "dft", "energy_above_hull_meV_per_atom": 40, "magnetic_order": "none"}, "notes_on_the_results": {"notes": ["At Al, a coarser mesh of k-points changes the gradient by 5%.", "By Löwdin's projections, Al's p orbital along the axis of Vzz holds 1.15 electrons, and the two across it 0.97 each on average. These counts move charge from anions to cations, so they compare only between sites with like neighbours, and to about 0.03 electron. In our tests an imbalance of under 0.2 electron followed the gradient poorly.", "At Ag, Zn1, Zn2 and Zn3, a coarser mesh of k-points may change the gradient by up to a quarter, or by 0.04 × 10²¹ V/m² where it is small.", "Where the asymmetry is near 1, Vzz's sign and axis say little.", "The remaining notes are on the crystal's structure and ground state.", "The crystal's relaxation began in space group P1 with 5 atoms in the primitive cell, and ended within 0.03 Å of the higher symmetry of space group Cm."]}, "run_times": {"this_property": ["r²SCAN single point with electric field gradients, 2 runs (5 atoms): 23 s (2,688 k-points) and 43 s (5,145 k-points) on 16 vCPUs (AMD EPYC).", "r²SCAN single point (5 atoms, 1,188 k-points): 45 s on 4 vCPUs (AMD EPYC).", "Together these used 21 vCPU-minutes."]}}